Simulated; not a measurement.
{"formula": "Zr3Ni6Zn2", "space_group": "Im-3m", "property": "orbital make-up of the electronic states", "method": {"name": "r²SCAN, with Löwdin's projections of the states", "program": "our DFT code", "known_error": "In our tests on 61 crystals, our DFT code and VASP agreed within 0.05 eV on a centre and 1 point on a share nine times in ten, but another choice of orbitals often changes a share by 10 to 60% of itself, and typically moves a centre by 0.1 eV, or by 0.3 for an early metal's d and 0.7 for a metal's p."}, "notes": ["Our DFT code projects the states on free atoms' orbitals, made orthogonal by Löwdin's method, and our own script averages over energy, so counts and shares are approximate.", "A shell's centre is the mean energy of the middle 80% of its filled states, over all its element's atoms, and its marks are the means around their 10% and 90% points. Its count includes its share of the bonds, so a formally empty shell has one too.", "In our tests against measurement (in arXiv:1505.05245 and arXiv:2007.11150), r²SCAN put the d states of Zn and Cd 1.6 to 3.2 eV too high.", "Energies are from the Fermi level, and states are counted down to −12 eV, or −17 for Zr 4d and Zn 3d. A shell may have gaps between its marks, so its centre is a mean and needn't be a level. Weight in a distant band can pull a mark far out, and the centre too.", "Densities of states are of both spins, and are converged to about 5%, except beside narrow peaks and in dips. Those at the Fermi level are averaged over about 0.1 eV, so beside a steep edge they take in its tail.", "The rest of the states lies in shells that aren't named, such as most elements' outer s, or in no orbital, as between the atoms. Most metals' empty p shells aren't projected on, so their neighbours' counts and shares take in part of that weight."], "structure": {"cell": {"a": 8.518}, "sites": [["Zr", "12e", 0.2815, 0, 0], ["Ni", "24h", 0, 0.3451, 0.3451], ["Zn", "8c", 0.25, 0.25, 0.25]], "relaxed_in": "r²SCAN", "starting_structure": "a calculated one from the Alexandria database"}, "values": {"filled_shells": {"Zr 4d": {"electrons_per_atom": 3.2, "centre_eV": -2.37, "lower_mark_eV": -5.1, "upper_mark_eV": -0.4}, "Ni 3d": {"electrons_per_atom": 8.9, "centre_eV": -2.24, "lower_mark_eV": -3.7, "upper_mark_eV": -1.0}, "Zn 3d": {"electrons_per_atom": 9.9, "centre_eV": -7.43, "lower_mark_eV": -7.6, "upper_mark_eV": -7.0}}, "states_at_the_fermi_level_per_eV_per_atom": 0.57, "mean_states_per_eV_per_atom_in_ranges_from_the_fermi_level": {"−1.5 to 0 eV": 1.18, "−0.3 to 0 eV": 0.56, "0 to 0.3 eV": 0.8, "0 to 1.5 eV": 0.7}, "shares_at_the_fermi_level_percent": {"Ni 3d": 41, "Zr 4d": 40, "the rest": 19}, "states_at_the_fermi_level_per_eV_per_atom_of_its_element": {"Zr 4d": 0.83, "Ni 3d": 0.43, "Zn 3d": 0.01}}, "ground_state": {"method": "r²SCAN", "program": "our DFT code", "energy_above_hull_meV_per_atom": 13, "magnetic_order": "none"}, "notes_on_the_results": {"notes": ["Within 1.5 eV of the Fermi level the density of states, per eV and atom and averaged over about 0.1 eV, is highest (2.88) at −1.35 eV. It stays above half of that from −2.43 to −1.02 eV, which reaches beyond those 1.5 eV. Within 1.5 eV of the Fermi level it is lowest (0.26) at −0.85 eV."]}, "run_times": {"this_property": ["Our DFT code, r²SCAN single point with density of states (22 atoms, 6×6×6 k-mesh, 11×11×11 k-mesh for the density of states): 39 s on 16 vCPUs (Intel Xeon)."]}}